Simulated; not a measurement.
{"formula": "Ti5VS10", "space_group": "P-1", "property": "band gap", "method": {"name": "HSE06, without phonons or spin–orbit coupling", "program": "dft", "known_error": "In our tests on 44 magnetic insulators of 3d metals, HSE06 missed the measured gap, mostly an edge of absorption, by 0.7 eV on average, and was usually too wide."}, "notes": ["HSE06 can open a false gap in a magnetic chalcogenide, pnictide or intermetallic compound of V, Cr, Fe, Co or Ni that is really a metal, or make a real gap far too wide: in one of our tests three times the measured one.", "The remaining notes are on the crystal's structure and ground state.", "Without a U, r²SCAN can turn an insulating sulfide or selenide with moments into a metal, as r²SCAN did GaV₄S₈ in our tests, though most such metals had no gap in HSE06 either.", "r²SCAN can give a metal moments that are too large, or that the real one lacks, and can choose the wrong order."], "values": {"band_gap_eV": 0.24, "gap_type": null, "least_direct_gap_eV": null}, "structure": {"cell": {"a": 5.916, "b": 6.787, "c": 8.314, "alpha": 107.07, "beta": 110.89, "gamma": 89.96}, "sites": [["Ti", "1a", 0, 0, 0], ["Ti", "2i", 0.1977, 0.3991, 0.4021], ["Ti", "2i", 0.3937, 0.8066, 0.7897], ["V", "1e", 0.5, 0.5, 0], ["S", "2i", 0.0829, 0.7449, 0.4982], ["S", "2i", 0.1201, 0.6556, 0.8983], ["S", "2i", 0.2868, 0.1514, 0.9024], ["S", "2i", 0.3106, 0.055, 0.2963], ["S", "2i", 0.4845, 0.5441, 0.3001]], "relaxed_in": "r²SCAN", "starting_structure": "a guess, made by putting other elements into another crystal's structure, and relaxing or resizing it with learned potentials"}, "ground_state": {"method": "r²SCAN", "program": "dft", "energy_above_hull_meV_per_atom": 2, "band_gap_eV": 0.0, "magnetic_order": "antiferromagnetic"}, "notes_on_the_results": {"notes": ["Whether the gap is direct is left open, since the calculated cell, of 32 atoms, is nearly 10 copies of a smaller one, whose bands it folds together."]}, "run_times": {"this_property": ["HSE06 single point with band energies, 3 runs (32 atoms, 3×3×3 k-mesh, spin-polarised): from 1.8 min (bands at 7 k-points) to 3.3 min (bands at 14 k-points) on 32 vCPUs (AMD EPYC), summing to 7.0 min.", "PBEsol+U single point, 2 runs (32 atoms, 8 k-points, spin-polarised): 29 to 30 s each on 4 vCPUs (AMD EPYC).", "PBEsol+U search for the lowest filling of the orbitals (32 atoms, 8 k-points, spin-polarised, light settings): 11 min on 4 vCPUs (AMD EPYC).", "Together these used 4.5 vCPU-hours."]}}